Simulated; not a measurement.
{"formula": "InGa3N4", "space_group": "P3m1", "property": "point defect", "of": {"defect": "Si on Ga's site", "site": ["Ga", "1b", "1/3", "2/3", 0.7387]}, "method": {"name": "HSE06 supercell at one k-point, with the atoms held where r²SCAN left them after a search in PBEsol, and corrected for its size", "program": "VASP 6.6.1, with our DFT code for the band gap and the permittivities, and pydefect 0.10.1 for the correction"}, "notes": ["Charges from +1 to −1 were calculated, in a supercell of 72 atoms whose images lie 9.8 Å apart. There, at one mean-value k-point, away from Γ, VASP relaxed twelve defect structures with PBEsol, and then, with r²SCAN, the best at each charge that the defect held. A relaxation stops, often at its first step in the second functional, once it is predicted to gain under 4 meV more in the first or 8 meV in the second, and that gain is counted. One that runs out of steps may have up to 50 meV left. The size correction (after Kumagai and Oba) uses a static permittivity of 10.8 to 11.2 by axis. Of three sites it is on the one that is lowest at a charge of +1, by 0.27 and 0.39 eV in PBEsol. Its other charges were started only there, and on another site its levels may differ.", "Only the nearest neighbours are listed, so longer bonds may be left out.", "A shallow level's depth isn't the hybrid's own, since the model takes its mass and permittivity from the study in r²SCAN."], "caution": "Some of these results are doubtful; see the notes after them.", "values": {"host_band_gap_eV": 1.86, "stable_charges": [1, 0], "transition_levels": [{"charges": "+1/0", "above_valence_band_eV": 1.84, "below_conduction_band_eV": 0.02, "kind": "shallow donor"}]}, "structure": {"cell": {"a": 3.267, "c": 10.718}, "sites": [["In", "1a", 0, 0, 0], ["Ga", "1a", 0, 0, 0.4997], ["Ga", "1b", "1/3", "2/3", 0.2605], ["Ga", "1b", "1/3", "2/3", 0.7387], ["N", "1a", 0, 0, 0.2031], ["N", "1a", 0, 0, 0.6814], ["N", "1b", "1/3", "2/3", 0.4422], ["N", "1b", "1/3", "2/3", 0.9181]], "relaxed_in": "r²SCAN", "starting_structure": "a calculated one from the Alexandria database"}, "ground_state": {"method": "r²SCAN", "program": "our DFT code", "energy_above_hull_meV_per_atom": 64, "magnetic_order": "none"}, "notes_on_the_results": {"notes": ["VASP then ran HSE06 on two of the defect's structures and on the perfect cell, with the atoms held. Those are the states that were stable in r²SCAN or might become so, and the hybrid hasn't tested any other charge. The valence-band top is the perfect cell's highest level, moved by r²SCAN's step from its k-point to the true top, and the gap of 1.9 eV is HSE06's by our DFT code.", "As the Fermi level rises through the gap, the defect's charge goes from +1 to 0. (+1/0) is shallow: no deeper state of its electron was found, and a hydrogen-like model with a calculated band mass of 0.15 free-electron masses binds it by roughly 0.017 eV. No negative state was found to be stable in the gap.", "Counting from the valence-band top, the study from r²SCAN's energies, in the same gap, has (+1/0) shallow, about 0.017 eV from the conduction-band bottom by a hydrogen-like model.", "At a charge of +1, it has 4 N at 1.74 to 1.81 Å, where Ga had 4 N at 1.92 to 1.98 Å.", "In HSE06 some of the charge is in a band at a charge of 0, so that state is left out.", "At a charge of −1 the extra electrons spread widely from each of the search's usual starting structures that settled in PBEsol, whose conduction band lies too low. So four distorted starting structures were relaxed again at a k-point where that band lies 0.77 eV higher. None gave a settled structure with those electrons localised in the gap. A DX centre isn't ruled out.", "These further numbers aren't settled. A state at a charge of 0 isn't counted, since some of the charge is in a band. If it is counted, then by HSE06's own states, at +1 and 0, (+1/0) lies 0.67 eV inside the conduction band. The energy of so spread an electron depends on the cell. At its one k-point, the perfect crystal's lowest empty level lies 1.05 eV above the conduction-band bottom, and the electron gains up to 0.15 eV by exchange with itself.", "The remaining notes are on the crystal's structure and ground state.", "At its size, the gap in r²SCAN is typically 20 to 40% too narrow, by our tests, and can be under half the real one."], "on_the_method": {"known_error": "Twenty donors' levels were 0.13 eV from measured ones on average, but the eight deeper than 0.1 eV were 0.3 off and the worst 1.2."}}, "run_times": {"this_property": ["Our DFT code, r²SCAN single point (8 atoms, 144 k-points): 4 s on 4 vCPUs (AMD EPYC).", "Our DFT code, HSE06 single point (8 atoms, 192 k-points): 21 s on 16 vCPUs (AMD EPYC).", "Our DFT code, r²SCAN single point with band energies (8 atoms, 225 k-points, bands at 4 k-points): 5 s on 4 vCPUs (AMD EPYC).", "Our DFT code, r²SCAN DFPT Γ-point phonons, permittivity and Born charges with their ground state (8 atoms, 225 k-points, 972-point k-mesh for the density and further k-points of its own for the field's response): 68 s on 16 vCPUs (AMD EPYC).", "pydefect, finite-size charge corrections, 12 runs: 2 to 3 s each on 4 vCPUs (AMD EPYC), summing to 31 s.", "Its runs, timed or not, include those on the perfect crystal, and the semilocal search for the defect's structures."]}}